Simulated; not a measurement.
{"formula": "C11H12N2O4S", "space_group": "P-1", "property": "band gap", "method": {"name": "HSE06, without phonons or spin–orbit coupling, but for the values that name the coupling", "program": "dft", "known_error": ""}, "notes": ["HSE06's band edges were sought on its k-mesh, at points where the ground state's bands lie at or near their edges, and where its own levels pointed to a narrower gap. So a place that symmetry doesn't fix is usually taken from those bands, and is only rough.", "Coordinates of k are in the reciprocal axes of the conventional cell."], "values": {"band_gap_eV": 3.84, "gap_type": "indirect", "valence_top_at": "zone-boundary point k = (0.5, −0.5, 0)", "conduction_bottom_at": "zone-boundary point k = (0.5, 0, −0.5)", "least_direct_gap_eV": 3.9, "least_direct_gap_at": "near k = (−0.5, 0.05, 0.17)", "band_gap_with_spin_orbit_eV": 3.84}, "structure": {"cell": {"a": 8.132, "b": 8.766, "c": 8.872, "alpha": 95.07, "beta": 105.9, "gamma": 113.71}, "sites": [["C", "2i", 0.044, 0.4329, 0.2719], ["C", "2i", 0.075, 0.8243, 0.6273], ["C", "2i", 0.1198, 0.2379, 0.4987], ["C", "2i", 0.1284, 0.1063, 0.8907], ["C", "2i", 0.1716, 0.8401, 0.9202], ["C", "2i", 0.1916, 0.2803, 0.9418], ["C", "2i", 0.2346, 0.4888, 0.4052], ["C", "2i", 0.2315, 0.0236, 0.9681], ["C", "2i", 0.3585, 0.3751, 0.0727], ["C", "2i", 0.3921, 0.1209, 0.1045], ["C", "2i", 0.4591, 0.2951, 0.1558], ["H", "2i", -0.0055, 0.0325, 0.7932], ["H", "2i", 0.0428, 0.5151, 0.6876], ["H", "2i", 0.0672, 0.4781, 0.1654], ["H", "2i", 0.106, 0.1956, 0.6084], ["H", "2i", 0.1541, 0.9627, 0.6607], ["H", "2i", 0.1096, 0.3417, 0.8806], ["H", "2i", 0.1591, 0.7757, 0.5782], ["H", "2i", 0.2094, 0.1909, 0.456], ["H", "2i", 0.3049, 0.6277, 0.4464], ["H", "2i", 0.3277, 0.4497, 0.36], ["H", "2i", 0.4086, 0.5114, 0.1129], ["H", "2i", 0.4135, 0.6328, 0.74], ["O", "2i", 0.2113, 0.4197, 0.5414], ["O", "2i", 0.249, 0.8664, 0.3028], ["O", "2i", 0.4898, 0.7824, 0.2597], ["O", "2i", 0.4918, 0.0431, 0.1918], ["N", "2i", 0.0553, 0.754, 0.7692], ["N", "2i", 0.2261, 0.7536, 0.0219], ["S", "2i", 0.357, 0.8502, 0.2037]], "relaxed_in": "r²SCAN+rVV10", "starting_structure": "a measured one from the Crystallography Open Database"}, "ground_state": {"method": "r²SCAN+rVV10", "program": "dft", "energy_above_hull_meV_per_atom": 262, "band_gap_eV": 2.9, "magnetic_order": "none"}, "notes_on_the_results": {"notes": ["Spin–orbit coupling doesn't change the gap in r²SCAN on this structure, and so is taken not to change HSE06's.", "The remaining notes are on the crystal's structure and ground state.", "Its volume ends 7% smaller than in the measured structure from which it began. The calculation leaves out thermal and zero-point expansion."]}, "run_times": {"this_property": ["HSE06 single point with band energies (60 atoms, 3×3×3 k-mesh, bands at 8 k-points): 36 s on 32 vCPUs (AMD EPYC).", "r²SCAN single point, 2 runs (60 atoms): 11 s (3×3×3 k-mesh) and 25 s (80 k-points) on 16 vCPUs (AMD EPYC).", "r²SCAN single point with band energies, 3 runs (60 atoms, 3×3×3 k-mesh): from 17 s (bands at 45 k-points) to 28 s (bands at 98 k-points) on 16 vCPUs (AMD EPYC), summing to 67 s.", "r²SCAN+SOC single point with band energies (60 atoms, 3×3×3 k-mesh, with a search for the band edges over many further k-points): 32 s on 16 vCPUs (AMD EPYC).", "Together these used 55 vCPU-minutes.", "Of these, the runs added for a study of the band edges with spin–orbit coupling (methods run: r²SCAN, r²SCAN+SOC) used 36 vCPU-minutes.", "A calculation may also rest on runs that weren't added for it."]}}